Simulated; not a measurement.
{"formula": "W18O49", "space_group": "P2/m", "property": "a structure, formation energy and energy above competing phases from up to four learned potentials", "method": {"name": "a look by learned potentials, starting from the crystal as relaxed in r²SCAN+U (U = 3 eV on W)", "program": "UPET 0.3.1; MACE 0.3.16; ASE 3.30", "run_in": "the learned potential PET-OMATPES", "as_run": ["Learned potentials relaxed the crystal again, with its symmetry kept, so the structure and all values here come from their relaxations and not from DFT's. They give no moments and no gap. This is PET-OMATPES's structure."], "in_general": "Up to four learned potentials, and not DFT, relax the crystal, its elements and its likeliest competing phases: PET-MAD 1.6 and PET-OMATPES, which learned r²SCAN, and PET-OMat and MACE-MPA-0, which learned PBE. The first that suits it gives the values. None has dispersion or tells magnetic orders apart. For nine in ten dense, nonmagnetic crystals, volume was within 1% of r²SCAN's, and energy above competing phases within 25 meV per atom. ASE relaxes each structure, and our own scripts compare their energies. A gas is taken as a solid, with a fixed correction to r²SCAN's gas in the potentials that learned that functional.", "caveats": ["This is the oxide that is also written WO₂.₇₂."]}, "notes": ["potential | learned from | space group | volume (Å³ per atom) | formation energy (eV per atom) | height above the lowest mixture (meV per atom)", "PET-OMATPES learned plain r²SCAN, with no Hubbard U and no fitted references, so its energies aren't on the scale of a ground state in r²SCAN+U.", "Fixed settings of the potentials' relaxations of a crystal and its competing phases, unless a run says otherwise: BFGS moves the atoms and the cell together, in steps of up to 0.15 Å, until the forces are under 0.003 eV/Å or ten energies in a row lie within 0.04 meV per atom. It stops after 300 steps, or fewer in a cell of over 20 atoms, and has then settled only if its energy moved by under 2 meV per atom in the last fifth of those steps."], "structure": {"cell": {"a": 13.98, "b": 3.787, "c": 17.95, "beta": 110.14}, "sites": [["W", "2m", 0.0239, 0, 0.7764], ["W", "2m", 0.0797, 0, 0.579], ["W", "2m", 0.1267, 0, 0.0833], ["W", "2m", 0.1938, 0, 0.4175], ["W", "2m", 0.2513, 0, 0.7571], ["W", "2m", 0.286, 0, 0.9486], ["W", "2m", 0.3445, 0, 0.28], ["W", "2m", 0.3729, 0, 0.6274], ["W", "2m", 0.5001, 0, 0.8578], ["O", "1a", 0, 0, 0], ["O", "2m", 0.0279, 0, 0.1464], ["O", "2m", 0.0788, 0, 0.4659], ["O", "2m", 0.0881, 0, 0.3119], ["O", "2m", 0.1037, 0, 0.6962], ["O", "2m", 0.1756, 0, 0.8381], ["O", "2m", 0.2067, 0, 0.0221], ["O", "2m", 0.2275, 0, 0.1897], ["O", "2m", 0.2311, 0, 0.6378], ["O", "2m", 0.2903, 0, 0.358], ["O", "2m", 0.3089, 0, 0.5214], ["O", "2m", 0.3583, 0, 0.8679], ["O", "2m", 0.3867, 0, 0.7443], ["O", "2m", 0.4131, 0, 0.1947], ["O", "2m", 0.414, 0, 0.0404], ["O", "2m", 0.4886, 0, 0.3512], ["O", "2n", 0.0349, 0.5, 0.7751], ["O", "2n", 0.0782, 0.5, 0.5792], ["O", "2n", 0.1252, 0.5, 0.0877], ["O", "2n", 0.1932, 0.5, 0.4198], ["O", "2n", 0.2509, 0.5, 0.7575], ["O", "2n", 0.2844, 0.5, 0.9478], ["O", "2n", 0.3519, 0.5, 0.2785], ["O", "2n", 0.3717, 0.5, 0.6324], ["O", "2n", 0.4873, 0.5, 0.8572]], "relaxed_in": "r²SCAN+U (U = 3 eV on W)", "starting_structure": "a calculated one from the Materials Project"}, "values": {"volume_in_a_learned_potential_at_its_own_relaxed_structure_in_Å³_per_atom": 13.28, "formation_energy_in_a_learned_potential_at_its_own_relaxed_structures_in_eV_per_atom": -2.241, "energy_above_competing_phases_in_a_learned_potential_at_its_own_relaxed_structures_in_meV_per_atom": 3}, "notes_on_the_results": {"notes": ["Learned potentials relaxed the crystal again, with its symmetry kept, so the structure and all values here come from their relaxations and not from DFT's. They give no moments and no gap. This is PET-OMATPES's structure.", "Relaxed W₁₈O₄₉: space group P2/m, 67 atoms in the primitive cell, 13.28 Å³ per atom, 7.64 g/cm³", "{\"group\": \"P2/m\", \"cell\": {\"a\": 14.087, \"b\": 3.795, \"c\": 17.767, \"beta\": 110.55}, \"sites\": [[\"W\", \"2m\", 0.0248, 0, 0.7761], [\"W\", \"2m\", 0.0711, 0, 0.5733], [\"W\", \"2m\", 0.1239, 0, 0.0864], [\"W\", \"2m\", 0.1999, 0, 0.4134], [\"W\", \"2m\", 0.2466, 0, 0.7559], [\"W\", \"2m\", 0.2832, 0, 0.9522], [\"W\", \"2m\", 0.3523, 0, 0.2784], [\"W\", \"2m\", 0.3677, 0, 0.6274], [\"W\", \"2m\", 0.4944, 0, 0.8591], [\"O\", \"1a\", 0, 0, 0], [\"O\", \"2m\", 0.0356, 0, 0.1496], [\"O\", \"2m\", 0.0837, 0, 0.4636], [\"O\", \"2m\", 0.0913, 0, 0.3131], [\"O\", \"2m\", 0.097, 0, 0.6934], [\"O\", \"2m\", 0.176, 0, 0.8396], [\"O\", \"2m\", 0.2062, 0, 0.0167], [\"O\", \"2m\", 0.2347, 0, 0.1889], [\"O\", \"2m\", 0.224, 0, 0.6355], [\"O\", \"2m\", 0.2911, 0, 0.3583], [\"O\", \"2m\", 0.3039, 0, 0.5173], [\"O\", \"2m\", 0.3551, 0, 0.8691], [\"O\", \"2m\", 0.3826, 0, 0.7448], [\"O\", \"2m\", 0.419, 0, 0.1947], [\"O\", \"2m\", 0.4118, 0, 0.0354], [\"O\", \"2m\", 0.4967, 0, 0.3539], [\"O\", \"2n\", 0.0329, 0.5, 0.7773], [\"O\", \"2n\", 0.0723, 0.5, 0.5754], [\"O\", \"2n\", 0.1284, 0.5, 0.0872], [\"O\", \"2n\", 0.1948, 0.5, 0.417], [\"O\", \"2n\", 0.2464, 0.5, 0.7566], [\"O\", \"2n\", 0.2823, 0.5, 0.9478], [\"O\", \"2n\", 0.359, 0.5, 0.2816], [\"O\", \"2n\", 0.3631, 0.5, 0.6304], [\"O\", \"2n\", 0.4867, 0.5, 0.861]]}", "Neighbours: W1, W3, W4, W6, W7, W8 and W9 have 6 O at 1.80 to 2.12 Å [WO₆ octahedron, uneven bonds, angles 70 to 106°]. W2 has 6 O at 1.90 to 2.05 Å and 1 W at 2.67 Å [WO₆ octahedron, angles 71 to 98°]. W5 has 7 O at 1.90 to 2.06 Å [WO₇ pentagonal bipyramid]. O1, O2, O4, O7, O8, O10, O11, O15, O17, O18, O19, O20, O21, O22, O23, O24 and O25 have 2 W at 1.81 to 1.97 Å (158 to 180° apart). O3, O6, O9 and O12 have 3 W at 2.02 to 2.12 Å. O5 and O13 have 3 W at 1.99 to 2.09 Å. O14 has 2 W at 1.80 and 2.02 Å (166° apart). O16 has 2 W at 1.82 and 2.01 Å (151° apart).", "PET-OMATPES | r²SCAN | P2/m | 13.28 | −2.241 | 3", "PET-OMat | PBE | P2/m | 14.04 | not given | not given", "MACE-MPA-0 | PBE | P2/m | 14.16 | not given | not given", "Each potential's energies are on its own scale. It relaxed the elements too, and the listed phases that were likeliest to compete: 10 compounds of other formulas. In PET-OMATPES the energy above these competing phases is 3 meV per atom, which is the height above the mixture.", "PET-MAD is left out, since it learned from calculations without spin. PET-OMat and MACE-MPA-0 learned the oxides and fluorides of W with a Hubbard U and the metal without, so those energies can't be compared. Given the above, the following numbers count as no result, and can be far off. PET-MAD gave a volume of 13.14 Å³ per atom, a formation energy of −2.306 eV per atom and a height of 2 meV per atom above the lowest mixture. PET-OMat gave a formation energy of −0.452 eV per atom and a height of 110 meV per atom above the lowest mixture. MACE-MPA-0 gave a formation energy of −0.383 eV per atom and a height of 91 meV per atom above the lowest mixture.", "In PET-OMATPES and PET-MAD, the lowest mixture is 99.6% W₁₇O₄₇ (from the Materials Project, space group P2/m) and 0.4% elemental W (space group Im-3m), by atoms. In PET-OMat, it is 98% WO₃ (from the Materials Project, space group Pm-3m, relaxed from Pbcn) and 2% elemental W (space group Im-3m), by atoms. In MACE-MPA-0, it is 98% WO₃ (from the Materials Project, space group Pbcn) and 2% elemental W (space group Im-3m), by atoms.", "Relaxing the crystal took 19 steps in PET-OMATPES (from PET-MAD's result), 29 steps in PET-OMat and 24 steps in MACE-MPA-0."]}, "run_times": {"this_calculation": ["The learned potentials MACE-MPA-0, PET-MAD, PET-OMat and PET-OMATPES, relaxation in each, 14 runs: from 26 s (1 atom) to 2.1 min (116 atoms) on 4 vCPUs, summing to 18 min.", "The learned potentials MACE-MPA-0, PET-MAD, PET-OMat and PET-OMATPES, relaxation in each (196 atoms): 4.3 min on 16 vCPUs (AMD EPYC).", "Together these used 2.3 vCPU-hours."]}}